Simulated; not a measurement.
{"material": "amorphous Al₀.₉Si₀.₁O₁.₅₅ on InSb", "family": "amorphous insulators on silicon, germanium and other cubic channels", "design": {"channel": "InSb", "host": "Al", "guest": "Si", "share": 0.1, "nitrogen": 0}, "what": "one periodic stack of amorphous Al₀.₉Si₀.₁O₁.₅₅ and InSb(001), with two interfaces", "formula": "Al76In48O142Sb40Si8", "method": "A stack is periodic, with two abrupt interfaces on InSb(001), and has no native oxide, interlayer, hydrogen or fixed charge. Both of the channel's faces end in In. The insulator has just enough extra anions to take the electrons of the faces' cut bonds. The insulator was melted and quenched between the faces by the learned potential PET-MAD, with every mass set to 25 u, under restraints that keep the channel whole, its back bonds free of anions, the anions apart and the film unpolarised. Then r²SCAN relaxed it for up to about eight steps at one k-point, with the channel's inner planes held, and lined up the two sides by the potentials at their atoms. The insulator's edges are medians over 6 cells of the glass alone, which PET-MAD quenched and r²SCAN relaxed. They are from PBE0 with 1/ε∞ of exact exchange, in one snapshot of PET-MAD's zero-point and 300 K vibrations. The channel's edges are HSE06's at r²SCAN's lattice, with the valence edge raised as spin–orbit coupling raises r²SCAN's. The code is our DFT code, but for the channel's lattice and spin–orbit shift and the glass's ε∞, which are VASP's.", "check_against_measurements": {"summary": "This method failed its check, against internal photoemission from one group on 12 channels and photoemission from seven groups on silicon. Between channels, a change in the insulator's conduction edge over the channel's valence edge was 0.68 eV off (root mean square), where 0.5 was allowed and predicting no change gives 0.70. A change of insulator was 0.69 eV off for electrons, against 0.64, and 0.87 for holes, against 0.92. Without silica, both were about twice as far off as predicting no change. Against internal photoemission, the conduction edges of insulators other than silica lay 0.5 eV too low on silicon, on average, and 0.5 eV too high on germanium. Barriers for holes were 0.7 eV too high on average, and Al₂O₃'s and HfO₂'s on silicon 0.9 to 2.3 eV too high. Nine of the alloy channels weren't compared, SiGe among them. The channel's gap, which the barrier for electrons subtracts, is unchecked, as are the density, the permittivity and the bonds.", "properties": {}}, "caveats": ["The potential feels no long-range field, and it sets where the ions near the interface end up, and so the interface's dipole. Melting eight pairs again in r²SCAN moved their mean barriers by up to 0.7 eV, and the standard errors leave that out.", "A stack has a gap if r²SCAN gives it over 0.3 eV at its one k-point. The others are averaged in, and the mean is unsound if they are the majority.", "By our own rule, a cell is partly crystallised if its cations' strongest Bragg peak is over half a perfect crystal's. Glassy ones have 0.15 to 0.4 of it, and some lie between.", "The hybrid's gaps of these glasses can miss those of real films by about 2 eV either way. Silica's is 9.9 eV against a measured 8.9 (Afanas'ev and Stesmans, 2000)."], "caution": "Some of these results are doubtful; see the notes after them.", "against_photoemission": "This very pair wasn't compared. In the check's Al₂O₃ on InSb, the insulator's conduction edge over the channel's valence edge is 0.12 eV above one group's measured value, and the barrier for holes is 0.94 eV above what follows from that group's gap of the insulator. This design may miss by another amount.", "this_stack": {"electron_barrier_ev": 2.943, "hole_barrier_ev": 4.544, "r2scan_gap_at_one_k_point_ev": 0.941}, "mean_of_all_stacks": {"electron_barrier_ev": 3.342, "hole_barrier_ev": 4.142, "percent_with_a_gap": 100.0}, "partly_crystallised": false, "strongest_bragg_peak_of_the_cations": 0.142, "mean_atom_of_the_channel_faces": {"bonds_to_insulator_anions": 2.25, "bonds_to_insulator_cations": 0.562, "bonds_along_the_face": 0.0, "share_with_under_four_bonds": 0.0}, "largest_force_left_ev_angstrom": 0.095, "quench_ps": 13.8, "structure_from_learned_potential": {"lattice_angstrom": [[13.113, 0.0, 0.0], [0.0, 13.113, 0.0], [0.0, 0.0, 34.17]], "sites_fractional": [["In", 0.0156, 0.991, 0.4652], ["In", 0.2882, 0.2706, 0.4773], ["In", 0.9438, 0.4846, 0.4795], ["In", 0.2636, 0.7314, 0.482], ["In", 0.4665, 0.9424, 0.4752], ["In", 0.7862, 0.267, 0.4732], ["In", 0.5445, 0.5106, 0.4626], ["In", 0.7316, 0.7376, 0.48], ["Sb", 0.1229, 0.3837, 0.4388], ["Sb", 0.3828, 0.1165, 0.4334], ["Sb", 0.1469, 0.8577, 0.4284], ["Sb", 0.3843, 0.6204, 0.4289], ["Sb", 0.6404, 0.358, 0.423], ["Sb", 0.8937, 0.1321, 0.4266], ["Sb", 0.6287, 0.8723, 0.4297], ["Sb", 0.8689, 0.6325, 0.4279], ["In", 0.0143, 0.2638, 0.3828], ["In", 0.2517, 0.0019, 0.3831], ["In", 0.0044, 0.7504, 0.383], ["In", 0.2461, 0.4988, 0.385], ["In", 0.4971, 0.2442, 0.382], ["In", 0.7549, 0.0067, 0.3841], ["In", 0.5014, 0.7506, 0.3821], ["In", 0.7528, 0.5024, 0.3813], ["Sb", 0.125, 0.125, 0.3358], ["Sb", 0.375, 0.375, 0.3358], ["Sb", 0.125, 0.625, 0.3358], ["Sb", 0.375, 0.875, 0.3358], ["Sb", 0.625, 0.125, 0.3358], ["Sb", 0.875, 0.375, 0.3358], ["Sb", 0.625, 0.625, 0.3358], ["Sb", 0.875, 0.875, 0.3358], ["In", 0.0, 0.0, 0.2878], ["In", 0.25, 0.25, 0.2878], ["In", 0.0, 0.5, 0.2878], ["In", 0.25, 0.75, 0.2878], ["In", 0.5, 0.0, 0.2878], ["In", 0.75, 0.25, 0.2878], ["In", 0.5, 0.5, 0.2878], ["In", 0.75, 0.75, 0.2878], ["Sb", 0.125, 0.375, 0.2399], ["Sb", 0.375, 0.125, 0.2399], ["Sb", 0.125, 0.875, 0.2399], ["Sb", 0.375, 0.625, 0.2399], ["Sb", 0.625, 0.375, 0.2399], ["Sb", 0.875, 0.125, 0.2399], ["Sb", 0.625, 0.875, 0.2399], ["Sb", 0.875, 0.625, 0.2399], ["In", 0.0, 0.25, 0.1919], ["In", 0.25, 0.0, 0.1919], ["In", 0.0, 0.75, 0.1919], ["In", 0.25, 0.5, 0.1919], ["In", 0.5, 0.25, 0.1919], ["In", 0.75, 0.0, 0.1919], ["In", 0.5, 0.75, 0.1919], ["In", 0.75, 0.5, 0.1919], ["Sb", 0.125, 0.125, 0.1439], ["Sb", 0.375, 0.375, 0.1439], ["Sb", 0.125, 0.625, 0.1439], ["Sb", 0.375, 0.875, 0.1439], ["Sb", 0.625, 0.125, 0.1439], ["Sb", 0.875, 0.375, 0.1439], ["Sb", 0.625, 0.625, 0.1439], ["Sb", 0.875, 0.875, 0.1439], ["In", 0.998, 0.0002, 0.096], ["In", 0.2502, 0.2522, 0.095], ["In", 0.0009, 0.5026, 0.0976], ["In", 0.2497, 0.7533, 0.0934], ["In", 0.4862, 0.0075, 0.0945], ["In", 0.7496, 0.2498, 0.0988], ["In", 0.4949, 0.5052, 0.0931], ["In", 0.7489, 0.75, 0.0967], ["Sb", 0.1394, 0.4006, 0.0501], ["Sb", 0.3823, 0.1448, 0.0446], ["Sb", 0.1102, 0.8712, 0.0453], ["Sb", 0.3831, 0.6393, 0.0411], ["Sb", 0.6296, 0.3683, 0.0487], ["Sb", 0.8762, 0.1353, 0.0518], ["Sb", 0.6173, 0.8727, 0.0508], ["Sb", 0.8711, 0.6207, 0.0509], ["In", 0.009, 0.2709, 0.0099], ["In", 0.2164, 0.0404, 0.0131], ["In", 0.9381, 0.7836, 0.0003], ["In", 0.2128, 0.5687, 0.9973], ["In", 0.5433, 0.2525, 0.9872], ["In", 0.7254, 0.0235, 0.0118], ["In", 0.5467, 0.7349, 0.9926], ["In", 0.7955, 0.44, 0.0057], ["O", 0.0261, 0.9715, 0.864], ["Al", 0.543, 0.0186, 0.5775], ["Al", 0.0167, 0.0167, 0.7039], ["O", 0.6438, 0.4699, 0.7978], ["Al", 0.346, 0.3948, 0.7098], ["Si", 0.3352, 0.1825, 0.8967], ["Al", 0.067, 0.3388, 0.808], ["O", 0.5428, 0.8002, 0.8658], ["O", 0.9253, 0.7233, 0.9362], ["O", 0.4602, 0.7009, 0.7986], ["O", 0.5643, 0.134, 0.7675], ["O", 0.2458, 0.8823, 0.5721], ["O", 0.6982, 0.7392, 0.606], ["O", 0.867, 0.0166, 0.6958], ["O", 0.7982, 0.8231, 0.7158], ["O", 0.3192, 0.3544, 0.8296], ["Al", 0.6248, 0.5941, 0.5368], ["O", 0.6262, 0.4957, 0.6454], ["O", 0.5167, 0.3268, 0.8103], ["O", 0.2169, 0.0647, 0.7972], ["Al", 0.2182, 0.4465, 0.8383], ["Al", 0.8333, 0.9563, 0.9406], ["O", 0.1021, 0.1495, 0.9911], ["O", 0.1784, 0.4763, 0.6426], ["O", 0.1801, 0.996, 0.9517], ["O", 0.5614, 0.0504, 0.6353], ["O", 0.3815, 0.0793, 0.6785], ["O", 0.2212, 0.9619, 0.8675], ["O", 0.1095, 0.0274, 0.515], ["Si", 0.4766, 0.8036, 0.8236], ["Al", 0.3272, 0.9578, 0.701], ["Al", 0.6949, 0.1062, 0.7529], ["Al", 0.805, 0.408, 0.562], ["O", 0.4135, 0.9879, 0.5953], ["O", 0.1838, 0.7525, 0.8838], ["Al", 0.2417, 0.344, 0.5531], ["O", 0.131, 0.053, 0.5849], ["O", 0.8467, 0.9777, 0.8891], ["O", 0.3915, 0.687, 0.709], ["O", 0.6029, 0.1469, 0.5753], ["O", 0.1866, 0.6199, 0.5092], ["Al", 0.569, 0.4642, 0.7564], ["O", 0.9777, 0.5715, 0.5322], ["Al", 0.5239, 0.9997, 0.7667], ["O", 0.2433, 0.4652, 0.9515], ["O", 0.2237, 0.4425, 0.7216], ["O", 0.0569, 0.5349, 0.7223], ["Si", 0.7172, 0.5678, 0.9427], ["Al", 0.1179, 0.1437, 0.544], ["O", 0.0201, 0.2339, 0.5347], ["Al", 0.1275, 0.0006, 0.8295], ["Al", 0.3412, 0.3801, 0.9389], ["Si", 0.2519, 0.7428, 0.9228], ["Al", 0.0671, 0.7552, 0.681], ["O", 0.6495, 0.9766, 0.7459], ["O", 0.3526, 0.5567, 0.6099], ["O", 0.628, 0.2722, 0.6474], ["O", 0.9543, 0.4576, 0.6688], ["O", 0.1037, 0.313, 0.6753], ["Al", 0.1428, 0.2589, 0.8955], ["O", 0.761, 0.5458, 0.5572], ["O", 0.1948, 0.5156, 0.8831], ["O", 0.1329, 0.3383, 0.8533], ["Al", 0.312, 0.1934, 0.6883], ["O", 0.7547, 0.0577, 0.953], ["O", 0.7255, 0.2893, 0.8225], ["Al", 0.443, 0.3516, 0.8573], ["O", 0.6372, 0.6203, 0.9715], ["O", 0.8579, 0.9395, 0.5699], ["O", 0.0172, 0.148, 0.7258], ["O", 0.2967, 0.3572, 0.598], ["Al", 0.8487, 0.2732, 0.8422], ["O", 0.032, 0.0715, 0.8], ["O", 0.0479, 0.0813, 0.6591], ["O", 0.9008, 0.3512, 0.9728], ["Al", 0.8673, 0.6309, 0.5526], ["O", 0.309, 0.7316, 0.6219], ["O", 0.101, 0.805, 0.6309], ["O", 0.1497, 0.2473, 0.7852], ["O", 0.4686, 0.7923, 0.5801], ["O", 0.4322, 0.3446, 0.9702], ["Al", 0.2266, 0.6038, 0.6289], ["O", 0.3565, 0.8491, 0.5062], ["Al", 0.4312, 0.6722, 0.6059], ["O", 0.6691, 0.5889, 0.485], ["Al", 0.2334, 0.8407, 0.6226], ["Al", 0.8216, 0.7, 0.7442], ["Al", 0.1634, 0.527, 0.7545], ["O", 0.3933, 0.2764, 0.7286], ["Al", 0.1663, 0.0627, 0.6347], ["O", 0.0702, 0.5579, 0.9656], ["Al", 0.4666, 0.3897, 0.544], ["O", 0.2122, 0.7081, 0.9636], ["O", 0.2393, 0.1302, 0.7268], ["O", 0.0647, 0.1504, 0.9045], ["Al", 0.7143, 0.5269, 0.6892], ["Al", 0.9325, 0.376, 0.9228], ["O", 0.3763, 0.1826, 0.7939], ["O", 0.9487, 0.6879, 0.6742], ["O", 0.3667, 0.8176, 0.8477], ["O", 0.2351, 0.9523, 0.654], ["Al", 0.6751, 0.8453, 0.743], ["Al", 0.857, 0.3719, 0.6558], ["Al", 0.8159, 0.1305, 0.675], ["O", 0.5936, 0.0016, 0.9052], ["O", 0.2426, 0.1753, 0.8636], ["O", 0.2251, 0.2199, 0.5318], ["Al", 0.6343, 0.0973, 0.9365], ["O", 0.6983, 0.1841, 0.5102], ["O", 0.316, 0.3226, 0.6669], ["O", 0.8677, 0.7743, 0.8576], ["Al", 0.9528, 0.0727, 0.8902], ["Al", 0.634, 0.3863, 0.6144], ["O", 0.9139, 0.694, 0.5963], ["O", 0.8315, 0.5605, 0.965], ["O", 0.1858, 0.6672, 0.6748], ["Al", 0.2693, 0.9762, 0.915], ["O", 0.1124, 0.2845, 0.5961], ["Al", 0.6318, 0.626, 0.6275], ["Al", 0.9409, 0.5674, 0.6983], ["Al", 0.4333, 0.7877, 0.8997], ["O", 0.4928, 0.9708, 0.5331], ["O", 0.4364, 0.2353, 0.8813], ["Al", 0.2534, 0.7133, 0.718], ["Al", 0.8462, 0.7921, 0.8061], ["Al", 0.2619, 0.2339, 0.817], ["O", 0.9037, 0.9059, 0.4875], ["O", 0.9212, 0.7214, 0.775], ["O", 0.2549, 0.6272, 0.7606], ["O", 0.3246, 0.5524, 0.8308], ["O", 0.5832, 0.792, 0.7158], ["O", 0.742, 0.6275, 0.9026], ["O", 0.6453, 0.9272, 0.5841], ["O", 0.3418, 0.3822, 0.5213], ["O", 0.7496, 0.6299, 0.6577], ["Al", 0.9154, 0.9006, 0.8591], ["Al", 0.027, 0.208, 0.6802], ["O", 0.5136, 0.6742, 0.6534], ["O", 0.5817, 0.335, 0.737], ["O", 0.8076, 0.1109, 0.7759], ["O", 0.5555, 0.6165, 0.5841], ["O", 0.7308, 0.7644, 0.7789], ["Al", 0.1306, 0.9399, 0.5545], ["O", 0.7407, 0.8397, 0.9204], ["O", 0.7153, 0.1732, 0.7066], ["O", 0.7575, 0.394, 0.6928], ["O", 0.4971, 0.3922, 0.5968], ["O", 0.9726, 0.5001, 0.9079], ["O", 0.039, 0.8364, 0.5541], ["Al", 0.2031, 0.3134, 0.6347], ["Si", 0.6338, 0.3685, 0.8244], ["Al", 0.4746, 0.5789, 0.7001], ["Al", 0.317, 0.0894, 0.7663], ["Al", 0.3746, 0.602, 0.7864], ["Al", 0.8158, 0.7372, 0.9046], ["O", 0.582, 0.1, 0.9854], ["O", 0.1073, 0.9816, 0.7383], ["O", 0.843, 0.7413, 0.526], ["O", 0.9363, 0.3897, 0.576], ["Al", 0.6395, 0.1506, 0.6259], ["O", 0.1275, 0.6308, 0.5886], ["O", 0.6032, 0.5507, 0.7184], ["Al", 0.6158, 0.8738, 0.9075], ["O", 0.9399, 0.3287, 0.8131], ["O", 0.8752, 0.926, 0.8103], ["Al", 0.3262, 0.5548, 0.883], ["Al", 0.9526, 0.5929, 0.9444], ["Si", 0.866, 0.8926, 0.6864], ["O", 0.524, 0.8062, 0.9375], ["O", 0.4203, 0.4734, 0.677], ["Al", 0.3872, 0.8897, 0.5567], ["Al", 0.1552, 0.8665, 0.755], ["Al", 0.4791, 0.7763, 0.6877], ["O", 0.3568, 0.6712, 0.907], ["Al", 0.6077, 0.7954, 0.5733], ["O", 0.7602, 0.0841, 0.6306], ["Si", 0.6237, 0.2359, 0.5406], ["Al", 0.0439, 0.7386, 0.5919], ["O", 0.9882, 0.8811, 0.6892], ["Al", 0.6902, 0.3413, 0.908], ["O", 0.1145, 0.7585, 0.7298], ["O", 0.8202, 0.5789, 0.7227], ["Al", 0.9057, 0.8608, 0.5343], ["O", 0.1586, 0.8682, 0.8068], ["O", 0.4379, 0.5107, 0.7531], ["O", 0.5186, 0.8988, 0.7993], ["Al", 0.0754, 0.079, 0.9497], ["O", 0.837, 0.3879, 0.5083], ["O", 0.3949, 0.4423, 0.8946], ["O", 0.6955, 0.4453, 0.9401], ["O", 0.9572, 0.0273, 0.9413], ["O", 0.6391, 0.2332, 0.9299], ["Al", 0.1115, 0.562, 0.5433], ["O", 0.7781, 0.3935, 0.6156], ["Al", 0.7685, 0.9571, 0.6042], ["O", 0.8409, 0.8978, 0.9874], ["O", 0.3232, 0.8508, 0.9233], ["O", 0.6007, 0.3836, 0.8702], ["O", 0.8962, 0.2383, 0.6657], ["Si", 0.0364, 0.332, 0.5633], ["O", 0.6288, 0.735, 0.529], ["O", 0.2677, 0.2697, 0.9225], ["O", 0.4007, 0.0008, 0.7466], ["O", 0.5311, 0.4948, 0.524], ["O", 0.5155, 0.2748, 0.5253], ["Al", 0.8988, 0.0655, 0.8066], ["Al", 0.4819, 0.2479, 0.7678], ["Al", 0.3872, 0.4296, 0.6266], ["Al", 0.1082, 0.4464, 0.6848], ["Al", 0.6624, 0.2988, 0.6985], ["Al", 0.2322, 0.8372, 0.8487], ["O", 0.1331, 0.4613, 0.7974], ["O", 0.829, 0.3265, 0.8921], ["O", 0.0688, 0.3446, 0.9257], ["O", 0.3539, 0.0763, 0.9177], ["O", 0.2281, 0.1748, 0.6451], ["O", 0.6777, 0.3339, 0.5638], ["Al", 0.117, 0.4765, 0.9254], ["O", 0.275, 0.852, 0.7281], ["O", 0.8905, 0.1439, 0.851], ["Al", 0.1169, 0.1211, 0.762], ["O", 0.1241, 0.4205, 0.5447], ["Al", 0.4421, 0.0043, 0.6444], ["Al", 0.8191, 0.7245, 0.6328], ["O", 0.4255, 0.891, 0.6723], ["O", 0.8192, 0.8668, 0.6433]]}, "structure_after_r2scan": {"lattice_angstrom": [[13.113, 0.0, 0.0], [0.0, 13.113, 0.0], [0.0, 0.0, 34.17]], "sites_fractional": [["In", 0.0109, 0.9876, 0.4666], ["In", 0.2792, 0.2674, 0.4783], ["In", 0.9401, 0.4808, 0.4814], ["In", 0.2585, 0.7284, 0.484], ["In", 0.4587, 0.9415, 0.4771], ["In", 0.7828, 0.2651, 0.4753], ["In", 0.5418, 0.5078, 0.4643], ["In", 0.7256, 0.7355, 0.4819], ["Sb", 0.1198, 0.384, 0.4395], ["Sb", 0.3786, 0.1157, 0.4348], ["Sb", 0.1434, 0.8551, 0.4298], ["Sb", 0.3841, 0.6214, 0.4309], ["Sb", 0.6389, 0.3569, 0.4242], ["Sb", 0.8929, 0.1323, 0.4283], ["Sb", 0.6247, 0.8738, 0.4322], ["Sb", 0.8659, 0.6308, 0.43], ["In", 0.0134, 0.2625, 0.3828], ["In", 0.2495, 0.9997, 0.3836], ["In", 0.0013, 0.747, 0.3836], ["In", 0.247, 0.4999, 0.3856], ["In", 0.4954, 0.242, 0.3825], ["In", 0.7533, 0.0056, 0.3851], ["In", 0.502, 0.7513, 0.3827], ["In", 0.752, 0.5017, 0.3816], ["Sb", 0.125, 0.125, 0.3358], ["Sb", 0.375, 0.375, 0.3358], ["Sb", 0.125, 0.625, 0.3358], ["Sb", 0.375, 0.875, 0.3358], ["Sb", 0.625, 0.125, 0.3358], ["Sb", 0.875, 0.375, 0.3358], ["Sb", 0.625, 0.625, 0.3358], ["Sb", 0.875, 0.875, 0.3358], ["In", 0.0, 0.0, 0.2878], ["In", 0.25, 0.25, 0.2878], ["In", 0.0, 0.5, 0.2878], ["In", 0.25, 0.75, 0.2878], ["In", 0.5, 0.0, 0.2878], ["In", 0.75, 0.25, 0.2878], ["In", 0.5, 0.5, 0.2878], ["In", 0.75, 0.75, 0.2878], ["Sb", 0.125, 0.375, 0.2399], ["Sb", 0.375, 0.125, 0.2399], ["Sb", 0.125, 0.875, 0.2399], ["Sb", 0.375, 0.625, 0.2399], ["Sb", 0.625, 0.375, 0.2399], ["Sb", 0.875, 0.125, 0.2399], ["Sb", 0.625, 0.875, 0.2399], ["Sb", 0.875, 0.625, 0.2399], ["In", 0.0, 0.25, 0.1919], ["In", 0.25, 0.0, 0.1919], ["In", 0.0, 0.75, 0.1919], ["In", 0.25, 0.5, 0.1919], ["In", 0.5, 0.25, 0.1919], ["In", 0.75, 0.0, 0.1919], ["In", 0.5, 0.75, 0.1919], ["In", 0.75, 0.5, 0.1919], ["Sb", 0.125, 0.125, 0.1439], ["Sb", 0.375, 0.375, 0.1439], ["Sb", 0.125, 0.625, 0.1439], ["Sb", 0.375, 0.875, 0.1439], ["Sb", 0.625, 0.125, 0.1439], ["Sb", 0.875, 0.375, 0.1439], ["Sb", 0.625, 0.625, 0.1439], ["Sb", 0.875, 0.875, 0.1439], ["In", 0.9979, 0.9997, 0.0961], ["In", 0.2503, 0.2519, 0.0953], ["In", 0.001, 0.5025, 0.0984], ["In", 0.2503, 0.7526, 0.0934], ["In", 0.485, 0.008, 0.0946], ["In", 0.7462, 0.2527, 0.0989], ["In", 0.4941, 0.5055, 0.0932], ["In", 0.7463, 0.752, 0.0967], ["Sb", 0.1341, 0.3963, 0.0499], ["Sb", 0.3791, 0.1437, 0.0439], ["Sb", 0.1087, 0.8696, 0.0451], ["Sb", 0.3769, 0.6339, 0.041], ["Sb", 0.6256, 0.37, 0.0484], ["Sb", 0.8724, 0.1346, 0.0523], ["Sb", 0.6121, 0.871, 0.0504], ["Sb", 0.8755, 0.6251, 0.0513], ["In", 0.0017, 0.2692, 0.0095], ["In", 0.2108, 0.0399, 0.0134], ["In", 0.938, 0.7856, 0.9995], ["In", 0.2016, 0.5636, 0.9983], ["In", 0.536, 0.254, 0.9882], ["In", 0.7189, 0.0256, 0.0134], ["In", 0.5371, 0.7296, 0.9943], ["In", 0.7977, 0.4473, 0.0105], ["O", 0.0175, 0.9666, 0.8657], ["Al", 0.5359, 0.0163, 0.5792], ["Al", 0.0088, 0.0131, 0.7052], ["O", 0.633, 0.4647, 0.7991], ["Al", 0.3398, 0.3923, 0.7112], ["Si", 0.3258, 0.1786, 0.8983], ["Al", 0.0603, 0.3346, 0.8098], ["O", 0.5332, 0.7971, 0.8677], ["O", 0.9138, 0.7201, 0.937], ["O", 0.4527, 0.6966, 0.8004], ["O", 0.5556, 0.129, 0.768], ["O", 0.2388, 0.8798, 0.5744], ["O", 0.6875, 0.7364, 0.6076], ["O", 0.8589, 0.0128, 0.6971], ["O", 0.7914, 0.8198, 0.7169], ["O", 0.3131, 0.3511, 0.8316], ["Al", 0.618, 0.5919, 0.5385], ["O", 0.6194, 0.4926, 0.6465], ["O", 0.508, 0.3185, 0.8115], ["O", 0.2081, 0.0565, 0.7985], ["Al", 0.2121, 0.4435, 0.8394], ["Al", 0.8236, 0.9546, 0.9419], ["O", 0.0968, 0.1482, 0.9916], ["O", 0.1712, 0.4715, 0.6446], ["O", 0.1689, 0.9905, 0.9529], ["O", 0.5539, 0.0489, 0.6372], ["O", 0.3743, 0.0766, 0.6806], ["O", 0.2126, 0.9559, 0.8688], ["O", 0.1024, 0.0243, 0.5171], ["Si", 0.4676, 0.7998, 0.8253], ["Al", 0.3192, 0.9548, 0.7026], ["Al", 0.6864, 0.1016, 0.7537], ["Al", 0.7982, 0.4062, 0.564], ["O", 0.4068, 0.9851, 0.5972], ["O", 0.1744, 0.748, 0.8859], ["Al", 0.2362, 0.3429, 0.5538], ["O", 0.1247, 0.0504, 0.5868], ["O", 0.839, 0.9728, 0.8907], ["O", 0.3844, 0.6836, 0.7106], ["O", 0.5965, 0.1443, 0.5767], ["O", 0.1835, 0.6172, 0.5129], ["Al", 0.5603, 0.46, 0.7571], ["O", 0.9718, 0.5699, 0.5342], ["Al", 0.516, 0.9947, 0.7678], ["O", 0.232, 0.4614, 0.9521], ["O", 0.2182, 0.4405, 0.7232], ["O", 0.0493, 0.5293, 0.7246], ["Si", 0.7053, 0.5635, 0.9436], ["Al", 0.1098, 0.1405, 0.5457], ["O", 0.012, 0.231, 0.5382], ["Al", 0.1186, 0.995, 0.8309], ["Al", 0.3311, 0.3768, 0.9406], ["Si", 0.2427, 0.7387, 0.9249], ["Al", 0.0605, 0.7499, 0.6829], ["O", 0.642, 0.9716, 0.7475], ["O", 0.3443, 0.5524, 0.6117], ["O", 0.6203, 0.2692, 0.6489], ["O", 0.947, 0.4529, 0.6708], ["O", 0.0983, 0.3093, 0.6793], ["Al", 0.1341, 0.2558, 0.8969], ["O", 0.7545, 0.5438, 0.5599], ["O", 0.1861, 0.5128, 0.8839], ["O", 0.1272, 0.3352, 0.855], ["Al", 0.3041, 0.1906, 0.6904], ["O", 0.7436, 0.0546, 0.9541], ["O", 0.7169, 0.2857, 0.8245], ["Al", 0.4367, 0.3474, 0.8594], ["O", 0.6327, 0.6171, 0.9752], ["O", 0.8525, 0.9379, 0.5717], ["O", 0.0098, 0.1441, 0.7274], ["O", 0.2874, 0.3526, 0.5994], ["Al", 0.8399, 0.2692, 0.844], ["O", 0.0231, 0.068, 0.8021], ["O", 0.0408, 0.0779, 0.6607], ["O", 0.8918, 0.3514, 0.9745], ["Al", 0.8608, 0.6284, 0.5544], ["O", 0.302, 0.728, 0.6241], ["O", 0.0947, 0.8006, 0.6333], ["O", 0.1424, 0.2418, 0.7876], ["O", 0.4607, 0.7891, 0.5821], ["O", 0.4193, 0.3432, 0.9736], ["Al", 0.2193, 0.5995, 0.6307], ["O", 0.3491, 0.8479, 0.5084], ["Al", 0.423, 0.6681, 0.6071], ["O", 0.6652, 0.5861, 0.4875], ["Al", 0.2266, 0.8373, 0.6246], ["Al", 0.8158, 0.6967, 0.7451], ["Al", 0.1567, 0.5236, 0.7561], ["O", 0.3841, 0.2728, 0.7302], ["Al", 0.1593, 0.0601, 0.6364], ["O", 0.059, 0.5548, 0.9659], ["Al", 0.461, 0.3864, 0.5451], ["O", 0.2034, 0.7044, 0.9658], ["O", 0.2314, 0.1246, 0.7288], ["O", 0.0577, 0.1463, 0.905], ["Al", 0.7069, 0.5234, 0.6902], ["Al", 0.9214, 0.3739, 0.924], ["O", 0.3674, 0.1779, 0.7953], ["O", 0.9429, 0.683, 0.6774], ["O", 0.3573, 0.8119, 0.8495], ["O", 0.2278, 0.9495, 0.6558], ["Al", 0.6679, 0.8407, 0.7436], ["Al", 0.8502, 0.3679, 0.6572], ["Al", 0.8088, 0.1269, 0.6762], ["O", 0.58, 0.998, 0.9079], ["O", 0.2353, 0.1711, 0.8647], ["O", 0.2161, 0.2186, 0.5336], ["Al", 0.6229, 0.0947, 0.9383], ["O", 0.6944, 0.1815, 0.5121], ["O", 0.3099, 0.3199, 0.6682], ["O", 0.8552, 0.7711, 0.8591], ["Al", 0.9444, 0.069, 0.8913], ["Al", 0.6263, 0.383, 0.6157], ["O", 0.9063, 0.6917, 0.5986], ["O", 0.8218, 0.5524, 0.9638], ["O", 0.1794, 0.6619, 0.6768], ["Al", 0.2589, 0.9716, 0.9164], ["O", 0.0985, 0.2818, 0.601], ["Al", 0.6235, 0.6223, 0.6285], ["Al", 0.9338, 0.5624, 0.7003], ["Al", 0.4237, 0.7831, 0.9014], ["O", 0.4868, 0.9672, 0.5351], ["O", 0.4277, 0.2317, 0.8839], ["Al", 0.2464, 0.7094, 0.7196], ["Al", 0.8363, 0.7884, 0.8074], ["Al", 0.2556, 0.2317, 0.8186], ["O", 0.8995, 0.903, 0.4893], ["O", 0.913, 0.7182, 0.777], ["O", 0.2479, 0.6242, 0.7626], ["O", 0.3179, 0.5488, 0.8326], ["O", 0.5749, 0.7889, 0.7167], ["O", 0.7276, 0.6272, 0.9041], ["O", 0.6384, 0.9248, 0.586], ["O", 0.3364, 0.3791, 0.5224], ["O", 0.7411, 0.6281, 0.6593], ["Al", 0.9068, 0.8957, 0.8605], ["Al", 0.0203, 0.2047, 0.6818], ["O", 0.5057, 0.6697, 0.6551], ["O", 0.5734, 0.3308, 0.7381], ["O", 0.7978, 0.1068, 0.7776], ["O", 0.5464, 0.6125, 0.5856], ["O", 0.7226, 0.7605, 0.7796], ["Al", 0.1241, 0.9371, 0.5563], ["O", 0.7297, 0.8385, 0.9227], ["O", 0.7079, 0.1692, 0.7077], ["O", 0.75, 0.3903, 0.6942], ["O", 0.4893, 0.3879, 0.5982], ["O", 0.9638, 0.4964, 0.908], ["O", 0.0323, 0.8337, 0.5567], ["Al", 0.1947, 0.3117, 0.6369], ["Si", 0.6234, 0.3628, 0.8251], ["Al", 0.4683, 0.5765, 0.7003], ["Al", 0.3085, 0.0835, 0.7682], ["Al", 0.3676, 0.5976, 0.7879], ["Al", 0.8029, 0.7354, 0.9061], ["O", 0.5748, 0.1007, 0.9878], ["O", 0.0967, 0.9769, 0.7403], ["O", 0.8355, 0.7397, 0.5286], ["O", 0.9289, 0.3889, 0.5785], ["Al", 0.6325, 0.1482, 0.6272], ["O", 0.1195, 0.6269, 0.5913], ["O", 0.5951, 0.5465, 0.7194], ["Al", 0.6045, 0.8707, 0.9099], ["O", 0.9335, 0.3235, 0.8159], ["O", 0.8673, 0.9219, 0.8118], ["Al", 0.3178, 0.5507, 0.8848], ["Al", 0.9421, 0.5897, 0.9442], ["Si", 0.859, 0.8888, 0.6872], ["O", 0.5142, 0.8004, 0.9393], ["O", 0.4139, 0.47, 0.6782], ["Al", 0.3803, 0.8874, 0.5585], ["Al", 0.1467, 0.8624, 0.7565], ["Al", 0.4707, 0.7732, 0.6887], ["O", 0.3472, 0.6665, 0.9094], ["Al", 0.5989, 0.794, 0.5745], ["O", 0.7528, 0.081, 0.6319], ["Si", 0.618, 0.2331, 0.5419], ["Al", 0.0367, 0.7354, 0.5941], ["O", 0.9808, 0.8775, 0.6904], ["Al", 0.6783, 0.3385, 0.9088], ["O", 0.1075, 0.7541, 0.7316], ["O", 0.8126, 0.5746, 0.7243], ["Al", 0.8998, 0.8587, 0.5361], ["O", 0.1488, 0.862, 0.8084], ["O", 0.4295, 0.5058, 0.7549], ["O", 0.5092, 0.8957, 0.8012], ["Al", 0.0668, 0.0766, 0.9505], ["O", 0.832, 0.3861, 0.5108], ["O", 0.3864, 0.4384, 0.8968], ["O", 0.6773, 0.444, 0.9391], ["O", 0.9463, 0.0296, 0.9429], ["O", 0.6275, 0.2307, 0.9311], ["Al", 0.1049, 0.5589, 0.5457], ["O", 0.7704, 0.3896, 0.6174], ["Al", 0.7617, 0.9554, 0.6054], ["O", 0.8363, 0.8963, 0.9884], ["O", 0.3137, 0.8466, 0.9252], ["O", 0.5873, 0.3786, 0.8708], ["O", 0.8892, 0.2346, 0.6674], ["Si", 0.0288, 0.3292, 0.5667], ["O", 0.6205, 0.7323, 0.5307], ["O", 0.2579, 0.2657, 0.924], ["O", 0.3924, 0.9957, 0.7483], ["O", 0.5254, 0.4918, 0.5256], ["O", 0.5096, 0.2712, 0.5266], ["Al", 0.8899, 0.0616, 0.8079], ["Al", 0.4731, 0.2425, 0.7688], ["Al", 0.3787, 0.4245, 0.6281], ["Al", 0.101, 0.4427, 0.6869], ["Al", 0.6551, 0.2951, 0.6997], ["Al", 0.2223, 0.8309, 0.8502], ["O", 0.1267, 0.4563, 0.7987], ["O", 0.818, 0.3235, 0.8938], ["O", 0.0581, 0.3406, 0.9271], ["O", 0.3423, 0.0729, 0.92], ["O", 0.22, 0.1723, 0.6476], ["O", 0.6706, 0.3313, 0.5653], ["Al", 0.1065, 0.4735, 0.9257], ["O", 0.2667, 0.8489, 0.7295], ["O", 0.8804, 0.1396, 0.8527], ["Al", 0.1088, 0.1157, 0.7637], ["O", 0.1172, 0.417, 0.5479], ["Al", 0.4348, 0.0024, 0.6462], ["Al", 0.8078, 0.7224, 0.6334], ["O", 0.4179, 0.8886, 0.674], ["O", 0.8102, 0.8636, 0.6444]]}, "definitions": "The barrier for holes is the channel's valence edge less the insulator's, and that for electrons is the insulator's conduction edge less the channel's. By our own rule, the glass's valence edge passes over one filled level for every 20 anions, which in oxides usually puts it 0.2 to 0.7 eV under the highest, and with nitrogen can put it further. Its conduction edge passes over up to as many empty levels that are spread over fewer than ten atoms.", "notes_on_the_results": {"caveats": ["The channel has next to no gap in this calculation, and any that the real one has would lower the barrier for electrons."]}, "run_times": ["r²SCAN and HSE06 on the channel's crystal in our DFT code (8 atoms): 59 s on 16 vCPUs (AMD EPYC).", "melt, quench and vibrations of the glass with PET-MAD, 6 runs (125 atoms): 2,697 to 4,099 s each on 4 vCPUs (AMD EPYC).", "r²SCAN relaxation of the glass in our DFT code, 6 runs (125 atoms): 99 to 333 s each on 16 vCPUs (AMD EPYC, Intel Xeon).", "levels of the glass in our DFT code, once with HSE06 and twice with dielectric-dependent PBE0, 6 runs (125 atoms): 133 to 356 s each on 16 vCPUs (AMD EPYC, Intel Xeon).", "melt and quench of the insulator on the channel with PET-MAD, 10 runs (314 atoms): 1,057 to 1,584 s each on 16 vCPUs (AMD EPYC, Intel Xeon).", "r²SCAN relaxation of the stack in our DFT code, 10 runs (314 atoms): 298 to 627 s each on 16 vCPUs (AMD EPYC, Intel Xeon)."]}